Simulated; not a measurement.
{"formula": "Bi2FeF8", "space_group": "C2/m", "property": "altermagnetism and spin splitting", "method": {"name": "r²SCAN+U+rVV10 (U = 2.5 eV on Fe)", "program": "dft", "known_error": "Its classing of a given order agreed with a second analysis for all 137 antiferromagnets in our tests, so it is as sure as the calculated order and structure."}, "notes": ["The values leave out spin–orbit coupling.", "The remaining notes are on the crystal's structure and ground state.", "In our tests on five chlorides and bromides, the gap in r²SCAN with a U was up to 1.5 eV too narrow. We have tested no fluoride, whose gap may be several eV too narrow.", "With spin–orbit coupling a gap in r²SCAN+U+rVV10 is usually too narrow, so it needn't be nearer the real one than the gap without.", "r²SCAN+U+rVV10 can choose the wrong magnetic order, or give one to a crystal that really has none."], "caution": "The crystal's structure or ground state is in some doubt; see the notes after the results.", "values": {"is_altermagnet": false, "largest_spin_moment_within_a_sphere_μB": 3.52}, "structure": {"cell": {"a": 13.512, "b": 3.991, "c": 5.222, "beta": 111.87}, "sites": [["Bi", "4i", 0.3396, 0, 0.3418], ["Fe", "2a", 0, 0, 0], ["F", "4i", 0.0932, 0, 0.4172], ["F", "4i", 0.1501, 0, 0.947], ["F", "4i", 0.2883, 0, 0.7027], ["F", "4i", 0.4911, 0, 0.2335]], "relaxed_in": "r²SCAN+U+rVV10 (U = 2.5 eV on Fe)", "starting_structure": "a calculated one from the Alexandria database"}, "ground_state": {"method": "r²SCAN+U+rVV10", "program": "dft", "energy_above_hull_meV_per_atom": 50, "magnetic_order": "antiferromagnetic"}, "notes_on_the_results": {"notes": ["In the calculated order, spins are opposed in all of the Fe–Fe pairs at 3.99 Å and in all at 5.22 Å. The real crystal's pattern can be another.", "It isn't an altermagnet, since a translation takes one spin's atoms to the other's, which makes the two spins' bands the same at every k-point. None of the orders that were searched is one.", "The remaining notes are on the crystal's structure and ground state.", "The crystal's relaxation moved far from the starting structure.", "The crystal's strongest bonds, judged by their lengths, formed layers before its relaxation, and now form a three-dimensional network.", "Another structure of this formula, one built by analogy with a form of FeSb₂F₈, in space group C2/m too but with its atoms arranged differently, lies 12 meV per atom below the crystal.", "Against the structure on which the magnetic orders were first compared, the lowest one's relaxation strains the crystal by up to 2.6% and shifts atoms by up to 0.08 Å."]}}